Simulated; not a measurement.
{"formula": "Sc12Ni5Al", "space_group": "Immm", "property": "magnetic ground state among collinear orders", "method": {"name": "r²SCAN", "program": "dft", "known_error": "On metals of V to Ni other than oxides and halides in our tests, it told rightly whether a magnet has a net moment or is an antiferromagnet in 82 of 96, made strong magnets' net moments 14% too large on average, and gave moments to 13 of 22 that have no magnetic order. Its competing phases and elements may have used any of our builds. Put on one zero, their energies agreed within 0.13 meV per atom in nine of ten, but about one magnetic run in fifty ended in another state."}, "values": {"magnetic_order": "none", "kind_of_order_is_decided_in_this_method": true, "net_moment_μB_per_formula_unit": 0.0}, "structure": {"cell": {"a": 8.687, "b": 8.768, "c": 9.187}, "sites": [["Sc", "8l", 0, 0.1942, 0.2233], ["Sc", "8m", 0.299, 0, 0.325], ["Sc", "8n", 0.2862, 0.1836, 0], ["Ni", "2a", 0, 0, 0], ["Ni", "4g", 0, 0.3547, 0], ["Ni", "4j", 0.5, 0, 0.1275], ["Al", "2c", 0.5, 0.5, 0]], "relaxed_in": "r²SCAN", "starting_structure": "a calculated one from the Alexandria database"}, "ground_state": {"method": "r²SCAN", "program": "dft", "energy_above_hull_meV_per_atom": 4}, "notes_on_the_results": {"notes": ["No lower state came from starting with parallel or opposed spins. The first, coarse run had moments, which died in the relaxation."]}}